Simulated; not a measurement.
{"formula": "RbLaMnS3", "space_group": "Cmcm", "property": "relaxed structure and formation energy", "method": {"name": "r²SCAN+rVV10", "program": "dft"}, "notes": ["A learned potential took the relaxation's first steps, and DFT finished it. No distortion of lower symmetry was looked for, except any that an order of spins or orbitals brings, so the crystal may be unstable against one.", "The hull is built from a list of measured and predicted phases of these elements, in the same method. Most of those were relaxed by a learned potential and then loosely by DFT, which in a few left the potential's cell as it was.", "In our tests the cohesive energies of 22 transition metals missed by 0.4 eV per atom on average, and a compound carries its elements' errors in proportion.", "A label such as S1 counts that element's sites, in the structure's order.", "Our list of phases has no other structure of this formula, so none was compared.", "Its gap is called direct or indirect in the zone of the magnetic cell, which is twice as large as the crystal's primitive cell and folds its bands.", "Without a U, the gap in r²SCAN+rVV10 of a compound with moments on an open d shell can be several times too narrow.", "r²SCAN+rVV10 can choose the wrong magnetic order, or give one to a crystal that really has none."], "values": {"formation_energy_eV_per_atom": -1.805, "energy_above_hull_meV_per_atom": 45, "cohesive_energy_eV_per_atom": 4.76, "band_gap_eV": 2.0, "gap_is_direct": false, "least_direct_gap_eV": 2.04, "density_g_per_cm3": 3.69, "volume_Å3_per_atom": 28.15, "magnetic_order": "antiferromagnetic", "kind_of_order_is_decided_in_this_method": true, "net_moment_μB_per_formula_unit": 0.0, "dimensions_of_bonding": 3, "is_polar": false, "nearest_neighbours_Å": {"Mn–S": 2.35, "La–S": 2.88, "Rb–S": 3.4}, "neighbours": {"Rb": "8 S (2 at 3.40, 4 at 3.47 and 2 at 4.00 Å) and 3 Mn (2 at 3.80 and 1 at 3.97 Å) [1 more S at 4.46 Å]", "La": "6 S (4 at 2.88 and 2 at 2.92 Å) and 4 Mn at 3.55 Å [LaS₆ octahedron, angles 84 to 96°]", "Mn": "4 S (2 at 2.35 and 2 at 2.48 Å) and 4 La at 3.55 Å [MnS₄ tetrahedron, angles 106 to 117°]", "S1": "2 Mn at 2.48 Å (117° apart), 2 La at 2.92 Å and 2 Rb at 3.40 Å", "S2": "1 Mn at 2.35 Å, 2 La at 2.88 Å and 3 Rb (2 at 3.47 and 1 at 4.00 Å)"}, "lowest_mixture_of_other_formulas": [{"formula": "Rb2Mn3S4", "space_group": "Ibam", "share_of_atoms": 0.5, "formation_energy_eV_per_atom": -1.315, "structure_is_from": "the Materials Project"}, {"formula": "La2S3", "space_group": "Pnma", "share_of_atoms": 0.278, "formation_energy_eV_per_atom": -2.538, "structure_is_from": "the Materials Project"}, {"formula": "RbLaS2", "space_group": "R-3m", "share_of_atoms": 0.222, "formation_energy_eV_per_atom": -2.191, "structure_is_from": "the Materials Project"}], "energy_above_that_mixture_meV_per_atom": 45}, "structure": {"cell": {"a": 4.212, "b": 14.254, "c": 11.254}, "sites": [["Rb", "4c", 0, 0.2585, 0.25], ["La", "4a", 0, 0, 0], ["Mn", "4c", 0, 0.5368, 0.25], ["S", "4c", 0, 0.9455, 0.25], ["S", "8f", 0, 0.375, 0.5731]], "relaxed_in": "r²SCAN+rVV10", "before_relaxation": {"source": "a calculated one from the Alexandria database", "space_group": "Cmcm", "cell": {"a": 4.244, "b": 14.745, "c": 11.293}, "sites": [["Rb", "4c", 0, 0.2561, 0.25], ["La", "4a", 0, 0, 0], ["Mn", "4c", 0, 0.5336, 0.25], ["S", "4c", 0, 0.9442, 0.25], ["S", "8f", 0, 0.3806, 0.5751]]}}, "notes_on_the_results": {"notes": ["Through its 6 S, La shares edges with 2 La and 4 Mn, and corners with 2 La (La–S–La 149°). Through its 4 S, Mn shares edges with 4 La, and corners with 2 Mn (Mn–S–Mn 117°). That count leaves out Rb.", "The formation energy is relative to bcc Rb, double hcp La, antiferromagnetic δ-Mn (lower in r²SCAN+rVV10 than its usual form) and orthorhombic S₈."], "on_the_method": {"known_error": "On compounds with a large volume per atom in our tests, it missed measured formation enthalpies by 0.06 eV per atom and volumes by 1.7% on average. Its competing phases and elements may have used any of our builds. Put on one zero, their energies agreed within 0.13 meV per atom in nine of ten, but about one magnetic run in fifty ended in another state."}}, "run_times": {"relaxation_and_ground_state": ["The learned potential PET-OMat, first guess at the structure, which DFT may not use (12 atoms): 8 s on 4 vCPUs (Intel Xeon).", "r²SCAN+rVV10 single point, 7 runs (spin-polarised): from 14 s (12 atoms, 24 k-points, light settings) to 29 s (24 atoms, 12 k-points, light settings) on 4 vCPUs (Intel Xeon), summing to 2.5 min.", "r²SCAN+rVV10 single point, 7 runs (spin-polarised): from 4 s (24 atoms, 12 k-points, light settings) to 28 s (24 atoms, 60 k-points) on 16 vCPUs, summing to 78 s.", "r²SCAN+rVV10 relaxation, 2 runs (spin-polarised): 6 s (12 atoms, 24 k-points, 5 steps) and 12 s (24 atoms, 12 k-points, 4 steps) on 16 vCPUs.", "r²SCAN+rVV10 single point with band energies, 3 runs (24 atoms, 60 k-points, spin-polarised): from 40 s (bands at 10 k-points) to 86 s (bands at 69 k-points) on 16 vCPUs (Intel Xeon), summing to 3.0 min.", "Together these used 84 vCPU-minutes."]}}